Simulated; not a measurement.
{"formula": "GaAl3O6", "space_group": "P-1", "property": "point defect", "of": {"defect": "Si on Al's site", "site": ["Al", "2i", 0.2035, 0.7043, 0.1822]}, "method": {"name": "HSE06 supercell at one k-point, with the atoms relaxed from where r²SCAN left them after a search in PBEsol, and corrected for its size, with r²SCAN's changes of energy in a larger supercell of 240 atoms", "program": "VASP 6.6.1, with our DFT code for the band gap and the permittivities, and pydefect 0.10.1 for the correction", "known_error": "Twenty donors' levels were 0.13 eV from measured ones on average, but the eight deeper than 0.1 eV were 0.3 off and the worst 1.2; those tests had no larger supercell and no relaxation in the hybrid."}, "notes": ["Only the nearest neighbours are listed, so longer bonds may be left out. An element's sites are numbered in the order in which the structure lists them.", "The remaining notes are on the crystal's structure and ground state.", "The gap in r²SCAN is typically 20 to 30% too narrow, by our tests."], "caution": "Some of these results are doubtful; see the notes after them.", "structure": {"cell": {"a": 5.67, "b": 5.864, "c": 6.13, "alpha": 76.17, "beta": 76.28, "gamma": 89.99}, "sites": [["Ga", "2i", 0.2041, 0.2051, 0.181], ["Al", "2i", 0.2035, 0.7043, 0.1822], ["Al", "2i", 0.3173, 0.0799, 0.6822], ["Al", "2i", 0.3179, 0.579, 0.6813], ["O", "2i", 0.1093, 0.3299, 0.6803], ["O", "2i", 0.1165, 0.8329, 0.6678], ["O", "2i", 0.2577, 0.5078, 0.003], ["O", "2i", 0.2586, 0.9907, 0.0034], ["O", "2i", 0.433, 0.6613, 0.3453], ["O", "2i", 0.4389, 0.1643, 0.3518]], "relaxed_in": "r²SCAN", "starting_structure": "an ordered model of a disordered alloy, made by putting other elements into a structure from the Materials Project or the Crystallography Open Database and relaxing it with the learned potential PET-OMat"}, "values": {"host_band_gap_eV": 5.8, "stable_charges": null, "transition_levels": [{"charges": "+1/-1", "above_valence_band_eV": null, "below_conduction_band_eV": null}]}, "ground_state": {"method": "r²SCAN", "program": "our DFT code", "energy_above_hull_meV_per_atom": 12, "magnetic_order": "none"}, "notes_on_the_results": {"notes": ["Charges from +1 to −1 were calculated, in a supercell of 120 atoms whose images lie 10.2 Å apart. There, at one mean-value k-point, away from Γ, VASP relaxed 51 defect structures with PBEsol, and then, with r²SCAN, the best at each charge that the defect held. A relaxation stops, often at its first step in the second functional, once it is predicted to gain under 4 meV more in the first or 8 meV in the second, and that gain is counted. One that runs out of steps may have up to 50 meV left. The size correction (after Kumagai and Oba) uses a static permittivity of 8.2 to 9.6 by axis. Each of three sites of Al had its own search through the charges. The numbers here are for the site Al1, on which the defect costs least in PBEsol at a charge of +1.", "VASP then relaxed the perfect cell and two of the defect's structures in HSE06, on the same lattice. The perfect cell's atoms moved by up to 0.01 Å, which gained 0.03 eV, and the defect's structures were given the same moves beforehand. The valence-band top is the perfect cell's highest level, moved by r²SCAN's step from its k-point to the true top. The gap of 5.80 eV is HSE06's by our DFT code on r²SCAN's structure, plus the 0.04 eV by which relaxing widened it at the cell's k-point.", "With r²SCAN, VASP also relaxed the states that are stable or nearly so in a larger supercell, of 240 atoms whose images lie 14.1 Å apart, and corrected them likewise. That changed their energies by −0.01 eV at +1 and +0.01 eV at −1. HSE06 wasn't run in that cell, and its energies at those charges are given the same changes.", "As the Fermi level rises through the gap, the defect's charge seems to go from +1 to −1. (+1/−1) isn't settled: at a charge of 0, the search for a trapped electron found only one that has at most a quarter of its orbital on any one atom, and whose depth this method can't give. Such a carrier can still be a small polaron that one atom shares with its neighbours. By r²SCAN or r²SCAN+rVV10, with the self-interaction taken out, most that we examined had over two thirds of their orbital on seven atoms. Whatever that state's energy, the charges +1 and −1 cross 5.68 eV above the valence-band top and 0.12 eV below the conduction-band bottom, so the donor level is at least that deep. The charge of −1 may not be stable at all, since the state at a charge of 0 may lie lower.", "Counting from the valence-band top, the study from r²SCAN's energies, in HSE06's gap of 5.76 eV on r²SCAN's structure, has (+1/−1) unsettled at 5.67 eV.", "At a charge of +1, it has 4 O at 1.64 to 1.67 Å, where Al had 4 O at 1.75 to 1.80 Å. At a charge of −1, it has 4 O at 1.66 to 1.83 Å, where Al had 4 O at 1.75 to 1.80 Å, and lies 0.3 Å off the site.", "The defect's own relaxation in HSE06 gained 0.02 eV at +1 and 0.02 eV at −1.", "The levels on the other sites are only for information, and are from r²SCAN's energies in the first supercell, counted from HSE06's valence-band top. On Al3 it costs 0.83 eV more in mid-gap, and has (+1/0) at 5.11 eV. On Al2 it costs 0.84 eV more in mid-gap, and has (+1/0) at 5.33 eV.", "HSE06 often makes so wide a gap too narrow, by a few tenths of an eV or, in the widest, by over 2 eV, so levels may lie further from one edge or both than is given, and one just inside the true gap may be missed."]}, "run_times": {"this_property": ["Our DFT code, r²SCAN single point (20 atoms, 48 k-points): 9 s on 4 vCPUs (Intel Xeon 6975P-C).", "Our DFT code, HSE06 single point with band energies (20 atoms, 36 k-points, bands at 6 k-points): 82 s on 16 vCPUs (AMD EPYC).", "Our DFT code, r²SCAN single point with band energies (20 atoms, 100 k-points, bands at 4 k-points): 10 s on 4 vCPUs (AMD EPYC 9R45).", "Our DFT code, r²SCAN DFPT Γ-point phonons, permittivity and Born charges with their ground state (20 atoms, 48 k-points, further k-points of its own for the field's response): 4 s on one H100 GPU.", "pydefect, finite-size charge corrections, 73 runs: 2 to 5 s each on 4 vCPUs, summing to 3.5 min.", "Its runs, timed or not, include those on the perfect crystal, and the semilocal search for the defect's structures."]}}